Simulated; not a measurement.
{"formula": "ZrMo2O8", "space_group": "P-31c", "property": "lattice thermal conductivity", "of": {"temperature_K": 300}, "method": {"name": "harmonic phonons by finite displacements in r²SCAN+rVV10", "program": "Our DFT code for the forces and phonopy 4.13 for the interpolation, with our own scripts for the force constants and sums", "known_error": "In our tests of r²SCAN, 11 of 136 crystals with a measured structure had an imaginary mode, and in 7 crystals whose lowest mode was at 20i to 73i cm⁻¹, VASP's lay within 9 cm⁻¹ of it."}, "notes": ["The remaining notes are on the crystal's structure and ground state.", "A real form can lie above another if it is made at high pressure or temperature. DFT can also misrank two forms, as r²SCAN puts rutile above anatase, and hcp Co above bcc.", "In a wide-gap oxide of Ti, V, Nb, Ta, Mo or W, the gap in r²SCAN+rVV10 is typically 0 to 15% below the measured edge of absorption, by our tests."], "caution": "Some of these results are doubtful; see the notes after them.", "structure": {"cell": {"a": 10.121, "c": 11.394}, "sites": [["Zr", "2b", 0, 0, 0], ["Zr", "4f", "1/3", "2/3", 0.03], ["Mo", "12i", 0.0168, 0.343, 0.6534], ["O", "12i", 0.0049, 0.1699, 0.1054], ["O", "12i", 0.052, 0.3647, 0.8007], ["O", "12i", 0.1623, 0.4956, 0.1314], ["O", "12i", 0.1611, 0.5001, 0.5723]], "relaxed_in": "r²SCAN+rVV10", "starting_structure": "a calculated one from the Materials Project"}, "values": {"conductivity_W_per_m_K": null}, "ground_state": {"method": "r²SCAN+rVV10", "program": "our DFT code", "energy_above_hull_meV_per_atom": 29, "magnetic_order": "none"}, "notes_on_the_results": {"notes": ["No conductivity was calculated, since the Boltzmann equation needs every phonon to be real.", "There are imaginary modes at 1 of the 4 wavevectors that were calculated. The lowest calculated mode is 21i cm⁻¹ at Γ. It has 56% of its kinetic energy on O, 26% on Zr and 18% on Mo. O moves furthest. So the crystal would probably distort at 0 K, unless zero-point motion prevents it. Heat can make such a structure stable, which harmonic phonons can't show.", "The remaining notes are on the crystal's structure and ground state.", "The crystal lies 29 meV per atom above another structure of this formula, a measured one (COD 1540280) in space group C2/c."]}, "run_times": {"this_property": ["Our DFT code, r²SCAN+rVV10 single point, 153 runs: from 21 s (66 atoms, 24 k-points) to 1.9 min (132 atoms, 12 k-points) on 16 vCPUs (AMD EPYC), summing to 3.2 h.", "Our DFT code, r²SCAN DFPT permittivity and Born charges with their ground state (66 atoms, 12 k-points, further k-points of its own for the field's response): 5 s on one H100 GPU.", "phonopy, phonon spectrum and thermal properties from given force constants (66 atoms): 24 s on 4 vCPUs (AMD EPYC).", "phonopy, phonon density of states from given force constants (66 atoms): 8 s on 4 vCPUs (AMD EPYC).", "Together these used 51 vCPU-hours and 5 s of an H100."]}}